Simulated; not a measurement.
{"formula": "Bi2GeO5", "space_group": "Cmc2_1", "property": "point defect", "of": {"defect": "Sb on Ge's site"}, "method": {"name": "HSE06 supercell at one k-point, with the atoms relaxed from where r²SCAN left them after a search in PBEsol, and corrected for its size, with r²SCAN's changes of energy in a larger supercell of 144 atoms", "program": "VASP 6.6.1, with our DFT code for the band gap and the permittivities, and pydefect 0.10.1 for the correction", "known_error": "Twenty donors' levels were 0.13 eV from measured ones on average, but the eight deeper than 0.1 eV were 0.3 off and the worst 1.2; those tests had no larger supercell and no relaxation in the hybrid."}, "notes": ["Charges from +1 to −1 were calculated, in a supercell of 64 atoms whose images lie 9.9 Å apart. There, at one mean-value k-point, away from Γ, VASP relaxed twelve defect structures with PBEsol, and then, with r²SCAN, the best at each charge that the defect held. A relaxation stops, often at its first step in the second functional, once it is predicted to gain under 4 meV more in the first or 8 meV in the second, and that gain is counted. One that runs out of steps may have up to 50 meV left. The size correction (after Kumagai and Oba) uses a static permittivity of 21 to 41 by axis.", "Only the nearest neighbours are listed, so longer bonds may be left out.", "In such a compound of Bi, HSE06's gap may be too wide as well as too narrow, and the levels' depths err with it.", "The remaining notes are on the crystal's structure and ground state.", "With spin–orbit coupling a gap in r²SCAN is usually too narrow, so it needn't be nearer the real one than the gap without."], "caution": "The crystal's structure or ground state is in some doubt; see the notes after the results.", "structure": {"cell": {"a": 15.722, "b": 5.519, "c": 5.401}, "sites": [["Bi", "8b", 0.1684, 0.2193, 0], ["Ge", "4a", 0, 0.3138, 0.4578], ["O", "4a", 0, 0.4163, 0.7719], ["O", "8b", 0.0959, 0.1682, 0.4065], ["O", "8b", 0.2481, 0.0146, 0.7236]], "relaxed_in": "r²SCAN", "starting_structure": "a calculated one from the Materials Project"}, "values": {"host_band_gap_eV": 3.79, "stable_charges": [1, -1], "transition_levels": [{"charges": "+1/-1", "above_valence_band_eV": 2.13, "below_conduction_band_eV": 1.66}]}, "ground_state": {"method": "r²SCAN", "program": "our DFT code", "energy_above_hull_meV_per_atom": 9, "magnetic_order": "none"}, "notes_on_the_results": {"notes": ["VASP then relaxed the perfect cell and three of the defect's structures in HSE06, on the same lattice. The perfect cell's atoms moved by up to 0.02 Å, which gained 0.08 eV, and the defect's structures were given the same moves beforehand. The valence-band top is the perfect cell's highest level, moved by r²SCAN's step from its k-point to the true top. The gap of 3.79 eV is HSE06's by our DFT code on r²SCAN's structure, plus the 0.03 eV by which relaxing widened it at the cell's k-point. These values leave out spin–orbit coupling, which narrows the ground state's gap by 0.27 eV.", "With r²SCAN, VASP also relaxed the states that are stable or nearly so in a larger supercell, of 144 atoms whose images lie 12.6 Å apart, and corrected them likewise. That changed their energies by −0.02 eV at +1, 0.00 eV at 0 and +0.02 eV at −1. HSE06 wasn't run in that cell, and its energies at those charges are given the same changes.", "As the Fermi level rises through the gap, the defect's charge goes from +1 to −1. (+1/−1) lies 2.13 eV above the valence-band top and 1.66 eV below the conduction-band bottom. It takes more than one electron at once (negative U), and there the charge 0 lies 0.48 eV higher.", "Counting from the valence-band top, the study from r²SCAN's energies, in HSE06's gap of 3.76 eV on r²SCAN's structure, has (+1/−1) at 2.02 eV.", "At a charge of +1, it has 4 O at 1.83 to 1.90 Å, where Ge had 4 O at 1.72 to 1.79 Å. At a charge of −1, it has 3 O at 1.92 to 1.97 Å, where Ge had 4 O at 1.72 to 1.79 Å (of which 1 O is now 2.99 Å away), and one O atom has moved 1.5 Å away from the defect's site.", "The defect's own relaxation in HSE06 gained 0.02 eV at +1, 0.02 eV at 0 and 0.04 eV at −1.", "The following capture's numbers are only for information, and aren't settled, since one of its two states isn't counted as stable. At a charge of 0 the defect can capture an electron from the conduction-band bottom, which frees 2.14 eV. The atoms then move, by 6.2 amu^½ Å in mass-weighted distance, and give 1.61 eV to phonons, so the emission peaks at 0.53 eV. Of that relaxation, 0.31 eV is the correction for the cell's size, mostly for the ions' polarisation beyond it. The motion and its forces are only those within the cell. By the forces that set off that motion, the phonons' mean energy is 41 meV, and so the Huang–Rhys factor is 39. That makes the band 0.61 eV wide at half its height in the cold, and 0.75 eV at 300 K. The two states' parabolas cross 0.04 eV up, which is the classical barrier to capture without light. Any error in HSE06's gap passes into these energies. This capture is at the level (0/−1), 1.65 eV above the valence-band top and 2.14 eV below the conduction-band bottom. That isn't among the levels above, since the state at a charge of 0 misses being stable by 0.48 eV where it comes nearest. In that state, with one unpaired electron and 62% of the atoms' spin on two O and one Sb, it has 4 O at 1.89 to 2.07 Å, where Ge had 4 O at 1.72 to 1.79 Å, and lies 0.3 Å off the site.", "The remaining notes are on the crystal's structure and ground state.", "Learned potentials relaxed some other structures of this formula and put them higher, and DFT didn't calculate them, so one may still be lower.", "Without spin–orbit coupling, a wide gap in r²SCAN of an oxide of Bi is typically within about 10% of the measured edge of absorption."]}, "run_times": {"this_property": ["Our DFT code, r²SCAN single point (16 atoms, 36 k-points): 23 s on 4 vCPUs (Intel Xeon).", "Our DFT code, HSE06 single point with band energies (16 atoms, 24 k-points, bands at 2 k-points): 41 s on 16 vCPUs (AMD EPYC).", "Our DFT code, r²SCAN single point with band energies (16 atoms, 100 k-points, bands at 4 k-points): 21 s on 4 vCPUs (AMD EPYC).", "Our DFT code, r²SCAN DFPT Γ-point phonons, permittivity and Born charges with their ground state (16 atoms, 36 k-points, further k-points of its own for the field's response): 37 s on 16 vCPUs (AMD EPYC).", "Our DFT code, r²SCAN DFPT Γ-point phonons with their ground state (16 atoms, 200 k-points): 93 s on 16 vCPUs (AMD EPYC).", "pydefect, finite-size charge corrections, 17 runs: 2 to 3 s each on 4 vCPUs (AMD EPYC), summing to 37 s.", "Its runs, timed or not, include those on the perfect crystal, and the semilocal search for the defect's structures."]}}